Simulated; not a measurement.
{"molecule": "VCl3(NEt2)", "what": "The cross section and rate for the ionisation of trichloro(diethylamido)vanadium by electrons, with its polarisability, in the gas", "formula": "C4H10Cl3NV", "ligands": {"NEt2": "diethylamido"}, "about": "Each species is calculated as one molecule in vacuum, in its lowest form found. Molecules are chosen to fill series, and some have never been made.", "series": ["The ions of MCl3(NEt2), in the gas", "The ions of VCl3X, in the gas"], "method": {"structure": "The lowest form found of the neutral, a doublet, from starts that the learned potential OrbMol-v2 proposed. It was relaxed in ωB97X-D3(BJ), in PySCF.", "cross_section": "The binary-encounter-Bethe (BEB) model of Kim and Rudd (Phys. Rev. A 50, 3954), a formula with no fitted constant, on the binding and kinetic energies of Hartree–Fock orbitals from PySCF 2.15.1. Those are in def2-TZVP. The level with the largest share (29%) of the orbital that ωB97X-D3(BJ)'s ion lacks is moved to ωB97M-V's vertical ionisation energy, as is any that lies above that, and the others keep Hartree–Fock's energies, which are often too deep. The rates depend strongly on those levels, so they're rougher than the peak. It's the total over all the ions that a collision gives, but leaves out excitation followed by autoionisation. Orbitals of like energies are listed together. Atoms beyond Ne have that basis uncontracted, and SBKJC core potentials, after Huo and Kim (Chem. Phys. Lett. 319, 576). Ionisation from those cores is left out.", "on_G₀W₀'s_levels": "The same sum, on ωB97X-D3(BJ)'s orbitals in that basis, with their binding energies from PySCF's G₀W₀ (density-fitted, by analytic continuation), and with no level moved. Each estimates a band of the photoelectron spectrum, without spin–orbit coupling, though beyond about 20 eV a real band often breaks up into satellites. Levels that DFT puts deeper than 40 eV only keep DFT's energies, and are marked so. A level's make-up is Löwdin's, in the free atoms' orbitals. Each spin has levels of its own, which only roughly stand for the ion's multiplets.", "dipole_and_polarisability": "ωB97M-V without its VV10 term, in PySCF, with all electrons in x2c-TZVPPall and diffuse functions. The polarisability is the electronic part alone, from the dipole in small static fields."}, "checks_against_measurements": ["On 1 measured peak cross section of a transition metal's compound, BEB on Hartree–Fock's levels is off by 0.30 Å² (2.0%), but that is too few to judge. BEB on G₀W₀'s levels is off by 9.7%.", "The rates, and the cross sections away from the peak, aren't checked.", "On 23 measured first photoelectron bands of transition metals' compounds (mostly closed shells), G₀W₀ is off by a mean of 0.25 eV (2.6%) and at most 0.7 eV, which passes the limit of 5% that was set beforehand. Their deeper levels aren't checked.", "On 16 measured polarisabilities (of hydrides, halides, three metallocenes and OsO4), ωB97M-V is off by a mean of 0.31 Å³ (3.6%), which passes the limit of 6% that was set beforehand, as do its trends. It had no case like this one, so this counts as unchecked."], "doubts": ["Some of these results are doubtful; see the notes after them."], "vertical_ionisation_energy_eV": {"ωB97M-V": 8.66, "PBE0-D3(BJ)": 8.4, "r²SCAN-D4": 7.86, "B2GP-PLYP-D3(BJ)": 7.96}, "Hartree–Fock_orbitals_[binding_eV,kinetic_eV,electrons]": [[10.1, 50.6, 1], [11.2, 41.9, 1], [12.0, 24.0, 1], [12.0, 26.9, 1], [12.1, 35.8, 1, "moved to the ionisation energy"], [12.4, 24.3, 1], [12.7, 26.7, 2], [12.9, 27.6, 2], [13.0, 23.9, 2], [13.4, 26.0, 2], [13.6, 35.9, 2], [14.0, 32.6, 5], [14.2, 33.0, 1], [14.6, 28.2, 3], [14.7, 31.0, 1], [14.9, 36.2, 2], [15.1, 28.7, 2], [16.0, 34.7, 2], [16.3, 33.9, 1], [16.4, 38.7, 1], [16.8, 28.0, 1], [16.9, 39.8, 1], [17.6, 78.8, 1], [18.3, 30.1, 1], [19.0, 28.8, 2], [19.0, 56.2, 1], [22.2, 39.0, 2], [24.2, 35.6, 2], [26.9, 40.0, 2], [28.8, 34.6, 2], [29.1, 18.4, 2], [29.2, 15.7, 4], [33.7, 47.6, 2], [57.6, 74.9, 1], [58.7, 74.9, 1], [60.3, 75.5, 3], [62.0, 75.9, 1], [91.8, 41.5, 1], [93.7, 41.6, 1], [306.6, 435.9, 8], [424.8, 601.9, 2]], "BEB_cross_section_Å²": {"10 eV": 0.118, "12 eV": 0.416, "15 eV": 2.24, "20 eV": 7.57, "30 eV": 15.4, "50 eV": 22.1, "70 eV": 23.7, "100 eV": 23.3, "200 eV": 18.6, "500 eV": 11.0, "1000 eV": 6.68}, "its_peak": {"eV": 77, "Å²": 23.8}, "BEB_rate_coefficient_for_Maxwellian_electrons_m³_per_s": {"kT = 2 eV": {"value": 3.8e-16, "with_the_methods'_highest_and_lowest_ionisation_energies": [3.8e-16, 4.8e-16]}, "kT = 3 eV": {"value": 3.5e-15, "with_the_methods'_highest_and_lowest_ionisation_energies": [3.5e-15, 3.9e-15]}, "kT = 5 eV": {"value": 2.6e-14, "with_the_methods'_highest_and_lowest_ionisation_energies": [2.6e-14, 2.7e-14]}, "kT = 10 eV": {"value": 1.5e-13, "with_the_methods'_highest_and_lowest_ionisation_energies": [1.5e-13, 1.5e-13]}}, "on_G₀W₀'s_levels": {"G₀W₀_levels_[binding_eV,kinetic_eV,electrons,make-up]": [[9.1, 90.8, 1, "50% Cl 3p, 43% V 3d"], [9.6, 53.6, 1, "35% N 2p, 33% Cl 3p"], [9.9, 45.0, 1, "45% N 2p, 29% Cl 3p"], [11.1, 24.4, 2, "100% Cl 3p"], [11.5, 25.9, 2, "91% Cl 3p"], [11.8, 28.5, 3, "74% Cl 3p"], [12.0, 27.5, 2, "75% Cl 3p"], [12.3, 27.4, 1, "83% Cl 3p"], [12.4, 33.5, 1, "70% Cl 3p, 20% V 3d"], [12.5, 36.8, 3, "49% Cl 3p"], [12.7, 41.2, 3, "55% Cl 3p, 20% V 3d"], [12.9, 36.0, 2, "46% Cl 3p"], [13.1, 29.1, 1, "74% Cl 3p"], [13.1, 31.4, 2, "52% Cl 3p"], [13.7, 37.8, 3, "54% C 2p, 24% H 1s"], [14.0, 29.9, 3, "55% C 2p, 34% H 1s"], [15.0, 34.3, 4, "56% C 2p, 22% H 1s"], [15.6, 30.7, 2, "62% C 2p, 22% H 1s"], [16.9, 31.8, 2, "52% C 2p, 23% N 2p"], [17.3, 28.5, 2, "54% C 2p, 22% H 1s"], [19.8, 39.8, 2, "31% H 1s, 26% C 2p"], [21.6, 36.5, 2, "36% C 2s, 30% H 1s"], [23.6, 41.1, 2, "43% C 2s, 26% H 1s"], [24.2, 18.0, 2, "88% Cl 3s"], [24.5, 15.3, 2, "86% Cl 3s"], [24.6, 23.0, 2, "64% Cl 3s"], [24.7, 29.2, 1, "40% Cl 3s, 34% C 2s"], [24.8, 30.7, 1, "37% C 2s, 34% Cl 3s"], [28.5, 48.0, 2, "42% N 2s, 29% C 2s"], [49.7, 73.7, 2, "98% V 3p", "DFT's"], [51.3, 74.3, 4, "98% V 3p", "DFT's"], [78.4, 40.9, 2, "97% V 3s", "DFT's"], [280.6, 435.5, 8, "99% C 1s", "DFT's"], [393.6, 601.4, 2, "100% N 1s", "DFT's"]], "BEB_cross_section_Å²": {"10 eV": 0.0588, "12 eV": 0.56, "15 eV": 3.65, "20 eV": 9.95, "30 eV": 18.8, "50 eV": 26.0, "70 eV": 27.5, "100 eV": 26.7, "200 eV": 21.1, "500 eV": 12.4, "1000 eV": 7.5}, "its_peak": {"eV": 74, "Å²": 27.5}, "BEB_rate_coefficient_for_Maxwellian_electrons_m³_per_s": {"kT = 2 eV": 5.3e-16, "kT = 3 eV": 4.9e-15, "kT = 5 eV": 3.5e-14, "kT = 10 eV": 1.9e-13}, "agreement": "Its first level, at 9.08 eV, is 5% above ωB97M-V's vertical ionisation energy. Its peak is 15% above that on Hartree–Fock's levels, and its rate at kT = 3 eV is 38% above theirs."}, "in_ωB97M-V": {"dipole_moment_D": 4.79, "mean_polarisability_Å³": 21.1}, "atoms_in_ωB97X-D3(BJ)_Å": "V 0.000 0.000 0.000; Cl -0.430 -2.097 0.264; Cl -1.841 1.144 -0.035; Cl 1.492 0.665 1.430; C 0.107 1.985 -3.166; C 1.004 1.599 -1.994; N 0.787 0.214 -1.567; C 1.446 -0.830 -2.354; C 2.852 -1.122 -1.835; H 0.296 3.028 -3.459; H -0.952 1.888 -2.881; H 0.292 1.346 -4.043; H 2.073 1.724 -2.240; H 0.805 2.263 -1.136; H 1.477 -0.502 -3.406; H 0.827 -1.737 -2.310; H 2.810 -1.505 -0.804; H 3.341 -1.877 -2.469; H 3.476 -0.215 -1.836", "notes_on_the_results": {"doubts": ["In the reference determinant of B2GP-PLYP-D3(BJ), VCl3(NEt2) is a mixture of spins (⟨S²⟩ is 1.44, against 0.75 for a pure doublet), which makes B2GP-PLYP-D3(BJ) less sure.", "In ωB97M-V, VCl3(NEt2)⁺ at the neutral's structure is a mixture of spins (⟨S²⟩ is 0.19, against 0.00 for a pure singlet), and no energy is corrected for that."]}, "run_times": ["ωB97X-D3(BJ) relaxations of a neutral species, with its vibrations, and its single points in four functionals and with spin–orbit coupling, and its ions at that structure, its Hartree–Fock orbitals and its dipole in small fields, in PySCF (19 atoms): 4,674 s on 8 vCPUs (Intel Xeon).", "ωB97X-D3(BJ) single points of a neutral and its cation, with the neutral's Hartree–Fock orbitals and G0W0 levels, in PySCF (19 atoms): 940 s on 8 vCPUs (AMD EPYC)."]}